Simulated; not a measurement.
{"formula": "TlCrGeTe3", "space_group": "P2_1/m", "property": "electric field gradients and quadrupole couplings", "method": {"name": "r²SCAN+rVV10", "program": "dft", "known_error": "In our tests on 74 crystals, none a known magnet or with a U, 83 quadrupole couplings lay typically 10% from the measured ones, but small ones can be far off, and in four salts with nearly degenerate d orbitals Fe's Mössbauer splittings were mostly 1.6 to 3 times too large."}, "notes": ["The gradients are for atoms at rest. Vzz is the tensor's principal value of largest size. A coupling is the size of eQVzz/h, for the isotope's tabulated quadrupole moment Q (Stone, IAEA, INDC(NDS)-0833, 2021). A site's number counts its element's sites in the structure's order.", "Spin–orbit coupling is left out, which can move the gradients at and beside Tl and Te. In our tests it moved some heavy elements' by next to nothing, and Bi's in Bi₂Se₃ by over half.", "We haven't compared a gradient at Tl with measurement, so the known error doesn't cover it.", "The gradients are those of the magnetic state, whose order, uneven filling of the orbitals or slight distortion can give a site a gradient or an asymmetry that the structure's symmetry forbids. Where it makes a site's atoms differ, the largest is given. An NQR line leaves out the hyperfine field of that order, which would split it.", "The remaining notes are on the crystal's structure and ground state.", "r²SCAN+rVV10 can give a metal moments that are too large, or that the real one lacks, and can choose the wrong order."], "caution": "Some of these results are doubtful; see the notes after them.", "values": {"sites": {"Tl": {"Vzz_1e21_V_per_m2": 8.81, "asymmetry": 0.84}, "Cr": {"Vzz_1e21_V_per_m2": 0.66, "asymmetry": 0.34, "Vzz_axis": "at 62° to its shortest bond (to Te)", "isotope": "53Cr", "quadrupole_coupling_size_MHz": 2.38, "highest_NQR_line_MHz": 1.21}, "Ge": {"Vzz_1e21_V_per_m2": -5.34, "asymmetry": 0.04, "isotope": "73Ge", "quadrupole_coupling_size_MHz": 25.3, "highest_NQR_line_MHz": 4.22}, "Te1": {"Vzz_1e21_V_per_m2": 26.1, "asymmetry": 0.07}, "Te2": {"Vzz_1e21_V_per_m2": -4.04, "asymmetry": 0.59}, "Te3": {"Vzz_1e21_V_per_m2": -18.7, "asymmetry": 0.57}}}, "structure": {"cell": {"a": 8.637, "b": 4.024, "c": 10.622, "beta": 107.29}, "sites": [["Tl", "2e", 0.2252, 0.25, 0.2739], ["Cr", "2e", 0.6376, 0.25, 0.1575], ["Ge", "2e", 0.1176, 0.25, 0.5486], ["Te", "2e", 0.1306, 0.25, 0.8034], ["Te", "2e", 0.5917, 0.25, 0.893], ["Te", "2e", 0.6535, 0.25, 0.4243]], "relaxed_in": "r²SCAN+rVV10", "starting_structure": "a calculated one from the Open Quantum Materials Database"}, "ground_state": {"method": "r²SCAN+rVV10", "program": "dft", "energy_above_hull_meV_per_atom": 29, "magnetic_order": "ferromagnetic", "kind_of_order_is_decided_in_this_method": false}, "notes_on_the_results": {"notes": ["By Löwdin's projections, Cr's d orbitals hold 4.83 electrons, and dxy + dx²−y² − (dxz + dyz)/2 − dz² is +0.02, with z along the axis of Vzz. These counts move charge from anions to cations, so they compare only between sites with like neighbours, and to about 0.03 electron. A positive imbalance makes Vzz more positive, but uneven p orbitals, which aren't counted, often outweigh it.", "At Tl, Ge, Te1, Te2 and Te3, a coarser mesh of k-points may change the gradient by up to a quarter, or by 0.04 × 10²¹ V/m² where it is small.", "Where the asymmetry is near 1, Vzz's sign and axis say little.", "The remaining notes are on the crystal's structure and ground state.", "The magnetic order is undecided, since the lowest states are too close to rank with confidence.", "The gap depends on the order: in r²SCAN+rVV10 and on the same k-points, another state, with opposed spins and no net moment, has a gap of 0.36 eV.", "The ground state's bands, in r²SCAN+rVV10, touch or overlap only slightly, and that functional can close a real gap.", "Spin–orbit coupling takes the ground state's density of states at the Fermi level from 0.05 to 0.10 per eV per atom."]}, "run_times": {"this_property": ["r²SCAN+rVV10 single point with electric field gradients, 2 runs (12 atoms, spin-polarised): 29 s (240 k-points) and 2.2 min (540 k-points) on 16 vCPUs.", "r²SCAN+rVV10 single point (12 atoms, 280 k-points, spin-polarised): 89 s on 16 vCPUs (Intel Xeon).", "Together these used 66 vCPU-minutes."]}}